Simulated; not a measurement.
{"formula": "YNbRu2", "space_group": "P4/mmm", "property": "Mössbauer parameters", "of": {"nucleus": "99Ru"}, "method": {"name": "r²SCAN", "program": "dft", "known_error": "In our tests its isomer shifts missed 11 measured ones by 0.06 mm/s on average, of a range of 1.9."}, "notes": ["The parameters are for atoms at rest. Velocities are for the γ ray of 89.4 keV. The coupling is eQVzz, for the excited level's tabulated quadrupole moment Q of +231 mb (Stone, IAEA, INDC(NDS)-0833, 2021).", "The isomer shift is against Ru metal, from the density at the nucleus by a straight line that is fitted to the measured shifts of 11 sites. Four of those are complex ions, which we calculated in salts of our own choice. We haven't compared this nucleus's calculated couplings with measured ones."], "structure": {"cell": {"a": 3.227, "c": 6.77}, "sites": [["Y", "1a", 0, 0, 0], ["Nb", "1b", 0, 0, 0.5], ["Ru", "2h", 0.5, 0.5, 0.2809]], "relaxed_in": "r²SCAN", "starting_structure": "a calculated one from the Open Quantum Materials Database"}, "values": {"sites": {"Ru": {"isomer_shift_mm_per_s": -0.04, "quadrupole_coupling_mm_per_s": 0.15, "Vzz_1e21_V_per_m2": 1.97, "asymmetry": 0, "Vzz_axis": "along c (towards a neighbouring Ru)"}}}, "ground_state": {"method": "r²SCAN", "program": "dft", "energy_above_hull_meV_per_atom": 0, "magnetic_order": "none"}, "notes_on_the_results": {"notes": ["By Löwdin's projections, Ru's d orbitals hold 7.40 electrons, and dxy + dx²−y² − (dxz + dyz)/2 − dz² is −0.04, with z along the axis of Vzz. These counts move charge from anions to cations, so they compare only between sites with like neighbours, and to about 0.03 electron. A positive imbalance makes Vzz more positive, but uneven p orbitals, which aren't counted, often outweigh it."]}, "run_times": {"this_property": ["r²SCAN single point with electric field gradients (4 atoms, 14,256 k-points): 15 s on 16 vCPUs (AMD EPYC).", "r²SCAN single point with electric field gradients (4 atoms, 5,408 k-points): 19 s on 4 vCPUs (AMD EPYC).", "r²SCAN single point (4 atoms, 3,072 k-points): 21 s on 4 vCPUs (AMD EPYC).", "Together these used 6.7 vCPU-minutes."]}}